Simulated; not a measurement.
{"formula": "Tl2HgCl2", "space_group": "Cmcm", "property": "spin–orbit splittings at the band edges", "method": {"name": "r²SCAN with spin–orbit coupling", "program": "dft", "known_error": "In our tests on 11 semiconductors with no atom heavier than tellurium, r²SCAN's split-off energies were typically 5% under the measured ones (in Carrier and Wei, arXiv:cond-mat/0403409), while its gaps are usually too narrow, and its spin splittings have had only one test against measurement (Sakano et al., arXiv:1205.3005)."}, "notes": ["The bands, and so the gap, were made self-consistent with spin–orbit coupling, with no atom moved.", "The crystal has an inversion, which with time reversal keeps every level twofold, so no band's spins are split.", "Coordinates of k are in the reciprocal axes of the conventional cell.", "The remaining notes are on the crystal's structure and ground state.", "Without spin–orbit coupling, the gap in r²SCAN+rVV10 of a halide of Tl or Pb is typically about 10% too narrow.", "With spin–orbit coupling a gap in r²SCAN+rVV10 is usually too narrow, so it needn't be nearer the real one than the gap without."], "caution": "The crystal's structure or ground state is in some doubt; see the notes after the results.", "values": {"r²SCAN_gap_without_the_coupling_eV": 1.32, "r²SCAN_gap_with_the_coupling_eV": 1.08, "valence_top_at": "zone-boundary point k = (0, 1, 0)", "conduction_bottom_at": "Γ", "valence_spin_splitting_meV": 0, "valence_spin_splitting_coefficient_α_eV_Å": 0, "conduction_spin_splitting_meV": 0, "conduction_spin_splitting_coefficient_α_eV_Å": 0}, "structure": {"cell": {"a": 5.209, "b": 19.973, "c": 5.458}, "sites": [["Tl", "4c", 0, 0.0752, 0.25], ["Tl", "4c", 0, 0.2693, 0.25], ["Hg", "4c", 0, 0.4601, 0.25], ["Cl", "4c", 0, 0.6562, 0.25], ["Cl", "4c", 0, 0.852, 0.25]], "relaxed_in": "r²SCAN+rVV10", "starting_structure": "a calculated one from the Alexandria database"}, "ground_state": {"method": "r²SCAN+rVV10", "program": "dft", "energy_above_hull_meV_per_atom": 62, "magnetic_order": "none"}, "notes_on_the_results": {"notes": ["Without the coupling, neither edge is a threefold level that lies clear of the other bands, so no split-off energy is given.", "The remaining notes are on the crystal's structure and ground state.", "The crystal's relaxation began in space group P2_1/m with 10 atoms in the primitive cell, and ended within 0.03 Å of the higher symmetry of space group Cmcm.", "The crystal's strongest bonds, judged by their lengths, formed layers before its relaxation, and now form a three-dimensional network."]}, "run_times": {"this_property": ["r²SCAN single point, 2 runs (10 atoms): 7 s (36 k-points) and 18 s (140 k-points) on 4 vCPUs (Intel Xeon).", "r²SCAN single point with band energies (10 atoms, 36 k-points, bands at 96 k-points): 8 s on 16 vCPUs (Intel Xeon).", "r²SCAN single point with band energies, 3 runs (10 atoms, 36 k-points): from 13 s (bands at 10 k-points) to 14 s (bands at 20 k-points) on 4 vCPUs (Intel Xeon), summing to 41 s.", "r²SCAN+SOC single point with band energies (10 atoms, 36 k-points, with a search for the band edges over many further k-points): 18 s on 16 vCPUs (Intel Xeon).", "Together these used 11 vCPU-minutes."]}}